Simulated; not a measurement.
{"formula": "BiCuSCl2", "space_group": "Cmcm", "property": "infrared spectrum", "method": {"name": "r²SCAN, from the harmonic vibrations at Γ and the Born charges", "program": "dft", "known_error": "In our tests of r²SCAN on 200 measured infrared and Raman lines of 41 crystals, half of the frequencies were within 1.6% and nine in ten within 7%, soft ones worst, but no intensity was compared with a measurement."}, "notes": ["By symmetry, the optical modes are 4Ag + 3B1g + B2g + 4B3g, seen in Raman spectra alone; 5B1u + 5B2u + 3B3u, seen in infrared spectra alone; and 2Au, seen in neither.", "Only a few kinds of bond are examined in naming a mode's motion, so it may also stretch others.", "The lines are at their harmonic, transverse frequencies, and a negative one is imaginary. Stability away from Γ wasn't calculated. Intensities are areas, averaged over directions and for a mole of the formula as it's written. A relative one has the largest as 100, and is null where symmetry forbids the line. Brackets give the direction of the field that is absorbed. Only the main shares of the kinetic energy are given.", "The remaining notes are on the crystal's structure and ground state.", "r²SCAN binds monovalent Cu in halides too weakly against divalent Cu and the metal, by 0.3 to 0.5 eV for each Cu atom in our tests against measurement. So it makes the real CuCl, CuBr and CuI unstable, and halides with less Cu too stable.", "The ground state's two gaps alone don't show whether spin–orbit coupling has inverted the bands.", "r²SCAN puts Cu's and Ag's filled d levels too high, so such a compound's gap is typically 1 to 2 eV too narrow, and can close.", "With spin–orbit coupling a gap in r²SCAN is usually too narrow, unless the bands are inverted, so it needn't be nearer the real one than the gap without."], "caution": "Some of these results are doubtful; see the notes after them.", "values": {"infrared_active_lines": 13, "strongest_line_cm-1": null, "as_calculated_for_the_unstable_structure": {"strongest_line_cm-1": 75, "its_intensity_km_per_mol": 322, "total_intensity_km_per_mol": 1473, "highest_polar_longitudinal_frequency_cm-1": 315, "lines": [{"frequency_cm-1": -44, "symmetry": "B3u (∥ a)", "relative_intensity": 36, "raman_active": false, "kinetic_energy": "Cu 75%, Cl 21%"}, {"frequency_cm-1": -36, "symmetry": "Au", "relative_intensity": null, "raman_active": false, "kinetic_energy": "Cu 90%"}, {"frequency_cm-1": -29, "symmetry": "B1u (∥ c)", "relative_intensity": 4, "raman_active": false, "kinetic_energy": "Cu 84%"}, {"frequency_cm-1": -17, "symmetry": "B2u (∥ b)", "relative_intensity": 34, "raman_active": false, "kinetic_energy": "Cu 72%, Cl 27%"}, {"frequency_cm-1": 39, "symmetry": "B1g", "relative_intensity": null, "raman_active": true, "kinetic_energy": "Bi 96%"}, {"frequency_cm-1": 62, "symmetry": "B1u (∥ c)", "relative_intensity": 24, "raman_active": false, "kinetic_energy": "Cl 50%, Bi 21%, Cu 20%"}, {"frequency_cm-1": 67, "symmetry": "Ag", "relative_intensity": null, "raman_active": true, "kinetic_energy": "Bi 93%"}, {"frequency_cm-1": 75, "symmetry": "B3u (∥ a)", "relative_intensity": 100, "raman_active": false, "kinetic_energy": "Cl 52%, Bi 39%"}, {"frequency_cm-1": 80, "symmetry": "B3g", "relative_intensity": null, "raman_active": true, "kinetic_energy": "Bi 69%, Cl 28%"}, {"frequency_cm-1": 102, "symmetry": "Au", "relative_intensity": null, "raman_active": false, "kinetic_energy": "Cl 90%"}, {"frequency_cm-1": 115, "symmetry": "B1u (∥ c)", "relative_intensity": 66, "raman_active": false, "kinetic_energy": "Cl 52%, Cu 44%"}, {"frequency_cm-1": 123, "symmetry": "B3g", "relative_intensity": null, "raman_active": true, "kinetic_energy": "Cl 79%, Bi 17%"}, {"frequency_cm-1": 127, "symmetry": "B2u (∥ b)", "relative_intensity": 30, "raman_active": false, "kinetic_energy": "Cl 53%, Bi 28%, Cu 18%"}, {"frequency_cm-1": 128, "symmetry": "B1g", "relative_intensity": null, "raman_active": true, "kinetic_energy": "Cl 99%"}, {"frequency_cm-1": 131, "symmetry": "B2g", "relative_intensity": null, "raman_active": true, "kinetic_energy": "Cl 100%"}, {"frequency_cm-1": 132, "symmetry": "B1u (∥ c)", "relative_intensity": 81, "raman_active": false, "kinetic_energy": "Cl 65%, Bi 17%, Cu 15%"}, {"frequency_cm-1": 145, "symmetry": "Ag", "relative_intensity": null, "raman_active": true, "kinetic_energy": "Cl 97%"}, {"frequency_cm-1": 169, "symmetry": "B2u (∥ b)", "relative_intensity": 2, "raman_active": false, "kinetic_energy": "Cu 88%"}, {"frequency_cm-1": 183, "symmetry": "B3g", "relative_intensity": null, "raman_active": true, "kinetic_energy": "Cl 86%"}, {"frequency_cm-1": 228, "symmetry": "B1g", "relative_intensity": null, "raman_active": true, "kinetic_energy": "S 95%"}, {"frequency_cm-1": 240, "symmetry": "B3u (∥ a)", "relative_intensity": 69, "raman_active": false, "kinetic_energy": "S 88%"}, {"frequency_cm-1": 240, "symmetry": "Ag", "relative_intensity": null, "raman_active": true, "kinetic_energy": "Cl 96%"}, {"frequency_cm-1": 260, "symmetry": "B2u (∥ b)", "relative_intensity": 0, "raman_active": false, "kinetic_energy": "Cl 98%"}, {"frequency_cm-1": 285, "symmetry": "Ag", "relative_intensity": null, "raman_active": true, "kinetic_energy": "S 87%"}, {"frequency_cm-1": 291, "symmetry": "B2u (∥ b)", "relative_intensity": 12, "raman_active": false, "kinetic_energy": "S 88%"}, {"frequency_cm-1": 305, "symmetry": "B3g", "relative_intensity": null, "raman_active": true, "kinetic_energy": "S 94%", "motion": "stretches Cu–S"}, {"frequency_cm-1": 315, "symmetry": "B1u (∥ c)", "relative_intensity": 0, "raman_active": false, "kinetic_energy": "S 76%, Cu 21%", "motion": "stretches Cu–S"}]}}, "structure": {"cell": {"a": 4.04, "b": 12.805, "c": 8.482}, "sites": [["Bi", "4c", 0, 0.2971, 0.25], ["Cu", "4a", 0, 0, 0], ["S", "4c", 0, 0.9365, 0.25], ["Cl", "8f", 0, 0.3527, 0.5623]], "relaxed_in": "r²SCAN", "starting_structure": "a measured one from the Crystallography Open Database"}, "ground_state": {"method": "r²SCAN", "program": "dft", "energy_above_hull_meV_per_atom": 31, "magnetic_order": "none"}, "notes_on_the_results": {"notes": ["The second strongest line, at 132 cm⁻¹, is 81% as strong as the strongest, so a small error could make them change places. No line or strength counts as a value, since the structure is unstable.", "The Born charges, as means over directions and each element's atoms, are 4.59 for Bi, 1.01 for Cu, −1.49 for S and −2.05 for Cl. A line's dipole needn't follow from the mean Born charges, since their principal values run from 2.98 to 5.49 for Bi, from 0.40 to 1.32 for Cu, from −3.20 to −0.13 for S and from −2.83 to −1.53 for Cl.", "An imaginary frequency means that in r²SCAN the crystal would distort along that vibration. Moving the atoms along the vibration at 44i cm⁻¹ would lower the space group to Ama2.", "Spin–orbit coupling may invert the bands, and these values, which leave it out, could then be far off."]}, "run_times": {"this_property": ["r²SCAN DFPT Γ-point phonons, permittivity and Born charges with their ground state (10 atoms, 162 k-points, further k-points of its own for the field's response): 4.1 min on 4 vCPUs (AMD EPYC)."]}}